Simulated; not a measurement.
{"formula": "CmPoCl", "space_group": "Pnma", "property": "band gap", "method": {"name": "HSE06, without phonons or spin–orbit coupling", "program": "dft", "known_error": "We have no test on such magnets, and in our tests on four magnetic dioxides of actinides HSE06 missed the measured gap by 0.3 eV on average."}, "notes": ["Whether the gap is direct is judged in the zone of the magnetic cell, which is twice as large as the crystal's primitive cell and folds its bands.", "Spin–orbit coupling, which is left out, may narrow or close this gap.", "In our tests on 27 insulators with polonium, it took 0.7 eV off the gap in the median, and up to 1.5.", "HSE06 with spin–orbit coupling isn't set up here for magnets.", "The remaining notes are on the crystal's structure and ground state.", "Nearly all the compounds of Cm and Po from which the hull is built are copies of like elements' compounds, so a missing competing phase is likelier than usual.", "The ground state's band edges weren't searched for again with spin–orbit coupling, so its gap with that may be too wide. The ground state's two gaps alone don't show whether spin–orbit coupling has inverted the bands.", "r²SCAN+rVV10 can choose the wrong magnetic order, or give one to a crystal that really has none."], "structure": {"cell": {"a": 7.89, "b": 4.437, "c": 9.438}, "sites": [["Cm", "4c", 0.2298, 0.25, 0.1302], ["Po", "4c", 0.4631, 0.25, 0.8343], ["Cl", "4c", 0.3651, 0.25, 0.442]], "relaxed_in": "r²SCAN+rVV10", "starting_structure": "a guess, made by putting other elements into another crystal's structure, with its cell estimated from like compounds, by learned potentials and a fit to DFT's volumes"}, "values": {"band_gap_eV": 1.5, "gap_type": "direct", "least_direct_gap_eV": 1.5, "band_gap_with_spin_orbit_eV": null}, "ground_state": {"method": "r²SCAN+rVV10", "program": "dft", "energy_above_hull_meV_per_atom": 16, "band_gap_eV": 1.14, "band_gap_with_spin_orbit_eV": 0.56, "magnetic_order": "antiferromagnetic"}, "notes_on_the_results": {"notes": ["The remaining notes are on the crystal's structure and ground state.", "The crystal lies 16 meV per atom above another structure of this formula, one built by analogy in space group P4/nmm."]}, "run_times": {"this_property": ["HSE06 single point with band energies (24 atoms, 8 k-points, bands at 4 k-points, spin-polarised): 11 min on 32 vCPUs (Intel Xeon).", "PBEsol+U single point (24 atoms, 4 k-points, spin-polarised): 29 s on 4 vCPUs (Intel Xeon).", "HSE06 single point (24 atoms, 8 k-points, spin-polarised): 6.0 min on 32 vCPUs (Intel Xeon).", "Together these used 9.3 vCPU-hours."]}}